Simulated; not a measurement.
{"formula": "LaAcIn2Se4", "space_group": "P2/m", "property": "electric field gradients and quadrupole couplings", "method": {"name": "r²SCAN+rVV10", "program": "dft", "known_error": "In our tests on 74 crystals, 83 quadrupole couplings of various elements lay typically 10% from the measured ones, and within 25% four times in five, though small ones can be far off."}, "notes": ["The gradients are for atoms at rest. Vzz is the tensor's principal value of largest size. A coupling is the size of eQVzz/h, for the isotope's tabulated quadrupole moment Q (Stone, IAEA, INDC(NDS)-0833, 2021). A site's number counts its element's sites in the structure's order.", "Spin–orbit coupling is left out, which can move the gradients at and beside In. In our tests it moved some heavy elements' by next to nothing, and Bi's in Bi₂Se₃ by over half.", "We haven't compared a gradient at Ac with measurement, so the known error doesn't cover it.", "The remaining notes are on the crystal's structure and ground state.", "The gap in r²SCAN+rVV10 is typically 20 to 30% too narrow, by our tests."], "values": {"sites": {"La": {"Vzz_1e21_V_per_m2": 3.02, "asymmetry": 0.19, "isotope": "139La", "quadrupole_coupling_size_MHz": 15.0, "highest_NQR_line_MHz": 3.21}, "In1": {"Vzz_1e21_V_per_m2": -1.37, "asymmetry": 0.01, "Vzz_axis": "at 47° to its shortest bond (to Se)", "isotope": "115In", "quadrupole_coupling_size_MHz": 25.7, "highest_NQR_line_MHz": 4.28}, "In2": {"Vzz_1e21_V_per_m2": -1.33, "asymmetry": 0.07, "Vzz_axis": "at 49° to its shortest bond (to Se)", "isotope": "115In", "quadrupole_coupling_size_MHz": 24.9, "highest_NQR_line_MHz": 4.15}, "Ac": {"Vzz_1e21_V_per_m2": 8.57, "asymmetry": 0.36}, "Se1": {"Vzz_1e21_V_per_m2": 2.63, "asymmetry": 0.37}, "Se2": {"Vzz_1e21_V_per_m2": 2.09, "asymmetry": 0.48}}}, "structure": {"cell": {"a": 7.69, "b": 4.439, "c": 8.01, "beta": 108.66}, "sites": [["La", "1a", 0, 0, 0], ["In", "1f", 0, 0.5, 0.5], ["In", "1g", 0.5, 0, 0.5], ["Ac", "1e", 0.5, 0.5, 0], ["Se", "2m", 0.2514, 0, 0.7771], ["Se", "2n", 0.2325, 0.5, 0.2194]], "relaxed_in": "r²SCAN+rVV10", "starting_structure": "a calculated one from the Alexandria database"}, "ground_state": {"method": "r²SCAN+rVV10", "program": "dft", "energy_above_hull_meV_per_atom": 129, "magnetic_order": "none"}, "notes_on_the_results": {"notes": ["By Löwdin's projections, In1's p orbital along the axis of Vzz holds 0.35 electrons, and the two across it 0.31 each on average; In2's p orbital along the axis of Vzz holds 0.34 electrons, and the two across it 0.30 each on average. These counts move charge from anions to cations, so they compare only between sites with like neighbours, and to about 0.03 electron. In our tests an imbalance of under 0.2 electron followed the gradient poorly."]}, "run_times": {"this_property": ["r²SCAN+rVV10 single point with electric field gradients (8 atoms, 144 k-points): 53 s on 4 vCPUs (Intel Xeon).", "r²SCAN+rVV10 single point (8 atoms, 144 k-points): 73 s on 4 vCPUs (Intel Xeon).", "Together these used 8.4 vCPU-minutes."]}}